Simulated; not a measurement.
{"formula": "RbMgBO3", "space_group": "P2_13", "property": "band gap under pressure", "method": {"name": "r²SCAN, from cells of slightly less and more volume with the shape and atoms relaxed, at 0 K", "program": "dft", "known_error": "In our tests of r²SCAN on nine mostly stiff crystals without moments, the gap's dE/d ln V was on average 1.0 eV from the measured one and its dE/dP 7 meV per GPa, though a soft crystal's error per GPa can be many times that."}, "notes": ["The remaining notes are on the crystal's structure and ground state.", "The gap in r²SCAN is typically 20 to 30% too narrow, by our tests."], "values": {"gap_slope_with_pressure_meV_per_GPa": 85.8, "gap_slope_with_log_volume_eV": -5.31, "least_direct_gap_slope_with_log_volume_eV": -5.46, "hydrostatic_bulk_modulus_GPa": 61.9}, "structure": {"cell": {"a": 6.936}, "sites": [["Rb", "4a", 0.1079, 0.1079, 0.1079], ["Mg", "4a", 0.39, 0.39, 0.39], ["B", "4a", 0.8531, 0.8531, 0.8531], ["O", "12b", 0.0002, 0.347, 0.7797]], "relaxed_in": "r²SCAN", "starting_structure": "a calculated one from the Materials Project"}, "ground_state": {"method": "r²SCAN", "program": "dft", "energy_above_hull_meV_per_atom": 0, "band_gap_eV": 5.13, "magnetic_order": "none"}, "notes_on_the_results": {"notes": ["With 2% less and more volume (steps of 0.02 in ln V), and the shape and atoms relaxed, the pressure changes by +1.29 and −1.18 GPa, which is a bulk modulus of 61.9 GPa.", "The r²SCAN gap changes by +107 meV when squeezed and by −106 meV when stretched, so dE/d ln V is −5.31 eV and dE/dP is 85.8 meV per GPa.", "The least direct gap changes by +110 meV when squeezed and by −109 meV when stretched, so its dE/d ln V is −5.46 eV and its dE/dP is 88.2 meV per GPa."]}, "run_times": {"this_property": ["r²SCAN relaxation in a fixed cell, 3 runs (24 atoms, 108 k-points): from 15 s (3 steps) to 23 s (4 steps) on 16 vCPUs (AMD EPYC), summing to 57 s.", "r²SCAN single point with band energies, 3 runs (24 atoms, 32 k-points, bands at 21 k-points): 20 to 22 s each on 4 vCPUs (AMD EPYC), summing to 63 s.", "Together these used 19 vCPU-minutes."]}}